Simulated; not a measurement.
{"formula": "ScRhGe", "space_group": "P-62m", "property": "plasma frequency and Fermi velocity", "method": {"name": "r²SCAN", "program": "The DFT code and BoltzTraP2 26.3.1", "known_error": "In our tests on 28 metals, its plasma frequencies missed the measured ones by 13% in the median and were mostly too high, most of all in the magnets Fe and FeSn, at 1.7 and 2.6 times the measured."}, "notes": ["BoltzTraP2 interpolated the bands from 126 irreducible k-points. The sums over the Fermi surface are at 300 K, without spin–orbit coupling. The plasma frequency is Drude's, unscreened. All electrons are taken to have one mean free path λ, which isn't calculated. Correlations that make electrons heavier are left out."], "caution": "Some of these results are doubtful; see the notes after them.", "values": {"plasma_frequency_eV": 4.09, "rms_fermi_velocity_1e5_m_per_s": 5.58, "resistivity_times_mean_free_path_1e-16_ohm_m2": 17.9, "lowest_plasma_frequency_eV": 1.57, "highest_plasma_frequency_eV": 6.73, "resistivity_times_mean_free_path_along_best_axis_1e-16_ohm_m2": 6.91, "resistivity_times_mean_free_path_along_worst_axis_1e-16_ohm_m2": 88.1}, "structure": {"cell": {"a": 6.669, "c": 3.831}, "sites": [["Sc", "3f", 0.4189, 0, 0], ["Rh", "3g", 0.7564, 0, 0.5], ["Ge", "1a", 0, 0, 0], ["Ge", "2d", "1/3", "2/3", 0.5]], "relaxed_in": "r²SCAN", "starting_structure": "a calculated one from the Materials Project"}, "ground_state": {"method": "r²SCAN", "program": "dft", "energy_above_hull_meV_per_atom": 0, "magnetic_order": "none"}, "notes_on_the_results": {"notes": ["The plasma frequency is 1.57 eV in the ab plane and 6.73 along c, with a root mean square of 4.09.", "The resistivity times λ is 88.1 × 10⁻¹⁶ Ω m² in the ab plane and 6.91 along c, with a harmonic mean of 17.9.", "Its free electrons move almost only along one direction. Such a metal often opens a gap by a Peierls distortion, which needs a larger cell or less symmetry than the relaxation allows."]}, "run_times": {"this_property": ["r²SCAN single point with band energies, 2 runs (9 atoms, 360 k-points): 19 s (bands at 56 k-points) and 33 s (bands at 126 k-points) on 4 vCPUs (AMD EPYC).", "r²SCAN single point with band energies (9 atoms, 360 k-points, bands at 320 k-points): 19 s on 16 vCPUs (AMD EPYC).", "BoltzTraP2, band interpolation and Boltzmann transport, 2 runs (9 atoms, 6 bands): 4 s (56 irreducible k-points) and 4 s (126 irreducible k-points) on 4 vCPUs (AMD EPYC).", "Together these used 9.1 vCPU-minutes."]}}